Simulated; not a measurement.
{"material": "amorphous Ga₃₀Ge₁₀Te₄₄Se₁₆", "nominal_atomic_percent": {"Ga": 30.0, "Ge": 10.0, "Se": 16.0, "Te": 44.0}, "how_its_cells_were_made": "A learned potential (a NEP) cooled 6 melts of about 100 atoms (starting temperature 1200 K) at 0.7 K/ps, under 0.3 GPa, and another, PET-MAD, annealed them. VASP, in r²SCAN+rVV10 without spin, then relaxed each glass's atoms and volume at 0 K. The melts were cooled under a load, which was chosen to bring six trial glasses near their measured densities. So fast a quench leaves more disorder than a real glass has, and the composition may really crystallise or unmix.", "cell": "Number 5 of 6. One cell's values scatter about the glass's.", "atoms_in_the_cell": {"Ga": 30, "Ge": 10, "Se": 16, "Te": 44}, "structure": {"method": "A learned potential's quench, last relaxed in r²SCAN+rVV10 by our DFT code.", "cubic_cell_side_angstrom": 14.612, "positions_angstrom": {"Ga": [[5.91, 7.96, 10.77], [5.79, 13.25, 2.5], [6.76, 6.75, 2.09], [8.59, 0.14, 1.45], [7.66, 3.11, 10.67], [5.9, 2.17, 7.52], [4.4, 12.76, 5.66], [8.53, 7.42, 4.81], [6.91, 0.44, 13.3], [0.94, 2.1, 0.33], [6.49, 6.0, 13.17], [14.27, 13.32, 13.89], [9.38, 6.65, 10.59], [11.05, 4.24, 4.87], [11.8, 6.23, 13.37], [2.96, 7.17, 11.65], [2.57, 12.61, 8.61], [0.33, 4.43, 10.94], [5.01, 9.18, 14.23], [4.67, 1.01, 10.15], [0.47, 3.15, 3.76], [12.61, 4.76, 1.52], [0.87, 1.01, 11.04], [2.15, 2.12, 7.53], [2.06, 5.87, 6.21], [10.45, 12.03, 7.42], [9.82, 3.02, 8.2], [1.86, 10.11, 14.41], [12.46, 0.63, 2.35], [7.72, 9.99, 3.0]], "Ge": [[13.6, 10.73, 7.12], [13.31, 12.99, 6.01], [8.55, 13.56, 10.45], [4.98, 7.74, 5.16], [2.88, 8.88, 8.15], [12.14, 10.37, 14.42], [9.53, 10.31, 10.24], [12.96, 12.48, 10.51], [13.53, 9.03, 1.48], [14.16, 8.72, 5.76]], "Se": [[3.88, 9.23, 10.67], [2.2, 3.52, 5.56], [13.48, 0.01, 11.94], [4.94, 5.72, 11.3], [8.46, 4.93, 12.09], [0.97, 10.07, 2.0], [6.97, 8.41, 13.02], [7.49, 3.9, 8.32], [6.18, 0.08, 8.6], [3.95, 3.0, 8.86], [8.29, 12.05, 8.57], [6.09, 5.01, 0.64], [6.61, 5.9, 4.41], [5.79, 2.25, 11.97], [13.27, 4.85, 3.83], [1.02, 6.63, 10.43]], "Te": [[1.84, 2.97, 12.52], [11.53, 2.26, 6.46], [0.68, 10.85, 9.13], [7.87, 12.06, 1.37], [9.41, 0.97, 13.78], [7.73, 7.84, 8.96], [10.8, 8.25, 12.1], [14.37, 10.77, 12.91], [4.28, 6.45, 7.51], [11.2, 5.21, 9.22], [12.1, 13.9, 8.34], [9.2, 7.94, 2.22], [4.03, 11.55, 14.0], [2.87, 7.6, 14.21], [2.24, 14.25, 6.59], [7.68, 9.8, 5.59], [2.02, 9.35, 5.2], [6.48, 12.85, 11.95], [2.14, 3.77, 1.88], [5.35, 8.97, 2.23], [5.97, 0.91, 1.18], [10.51, 12.37, 11.79], [14.6, 2.45, 8.99], [4.63, 11.16, 7.8], [12.17, 13.03, 0.84], [10.46, 6.4, 6.22], [12.91, 2.34, 0.33], [14.36, 0.69, 4.06], [10.91, 12.33, 4.9], [6.7, 14.02, 5.06], [9.72, 1.45, 10.37], [1.79, 14.28, 0.36], [14.34, 6.53, 7.11], [10.0, 0.76, 3.61], [14.04, 6.58, 0.17], [12.42, 8.55, 3.78], [5.55, 1.92, 4.97], [10.27, 5.05, 0.49], [2.85, 13.89, 10.94], [12.36, 4.16, 11.65], [2.46, 6.99, 3.82], [11.4, 9.7, 8.28], [9.19, 3.42, 3.24], [3.65, 12.09, 3.28]]}}, "density": {"method": "The volume that VASP's r²SCAN+rVV10 gave after the learned potential's quench.", "known_error": "It was about 4% under the measured density in 32 chalcogenide glasses and films.", "g_per_cm3": 5.16}, "thermal_conductivity": {"method": "Calculated by the harmonic theory of Allen and Feldman, in r²SCAN+rVV10 without spin, by our plane-wave PAW DFT code. That relaxed the cell's atoms again at its volume, to 0.003 eV/Å, and found its force constants by perturbation theory, at 420 eV and Γ. They were interpolated to 4×4×4 wavevectors, with the long-ranged forces of the Born charges. A mode's diffusivity sums its couplings to the others by the heat flux, and we gave that sum's delta function a Gaussian's standard deviation of 0.39 meV, which is four spacings of the lower half of the modes. The modes have Bose–Einstein statistics, and the structure is frozen at every temperature. Anharmonicity, the long free paths of sound waves, any electrons' heat and a film's interfaces are left out.", "known_error": "It usually reads low, and it failed its check on changes. For about 35 chalcogenide glasses and films at room temperature, it gave a median of about 0.75 of the measured value, and 0.6 to 1.15 for eight in ten. Most bulk selenides read about 0.7, as did Ge₂Sb₂Te₅, the best-measured film, while one laboratory's films and two Te-rich glasses mostly read high. It followed the changes among bulk Ge–Ga–Se glasses, but among like tellurides it did worse than assuming none. Other temperatures are unchecked, and many such glasses soften or crystallise below 600 K.", "at_300_k_w_per_m_k": 0.156, "along_x_y_and_z_at_300_k_w_per_m_k": [0.141, 0.15, 0.177], "by_temperature_w_per_m_k": {"100 K": 0.141, "150 K": 0.15, "200 K": 0.153, "250 K": 0.155, "300 K": 0.156, "400 K": 0.157, "500 K": 0.157, "600 K": 0.158}}, "dielectric_response": {"method": "Perturbation theory in r²SCAN+rVV10 by our DFT code, on one shifted k-point, with the ions' part from the harmonic modes at Γ. One soft mode can dominate that part in a cell.", "known_error": "These weren't checked against measurements, and defect levels in a quenched cell's gap can inflate them. In 99 chalcogenide cells the electronic constant was a median 6% above that of a method in VASP, and the static one 9%. In this cell, the program warned that the k-points may be too few for this response.", "electronic_dielectric_constant": 10.8, "static_dielectric_constant": 16.8, "mean_born_charges_e": {"Ga": 2.49, "Ge": 2.15, "Se": -1.98, "Te": -1.47}}, "run_times": ["r²SCAN+rVV10 relaxation, perturbation theory with a field and Allen–Feldman sums in our DFT code (100 atoms): 4,019 s on 16 vCPUs (AMD EPYC)."]}